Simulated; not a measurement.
{"formula": "Ni6As", "space_group": "P4/mmm", "property": "altermagnetism and spin splitting", "method": {"name": "r²SCAN", "program": "dft", "known_error": "Its classing of a given order agreed with a second analysis for all 137 antiferromagnets in our tests, so it is as sure as the calculated order and structure."}, "notes": ["The remaining notes are on the crystal's structure and ground state.", "r²SCAN can give a metal moments that are too large, or that the real one lacks, and can choose the wrong order."], "values": {"is_altermagnet": false, "largest_spin_moment_within_a_sphere_μB": 0.99}, "structure": {"cell": {"a": 3.535, "c": 6.549}, "sites": [["Ni", "1a", 0, 0, 0], ["Ni", "1c", 0.5, 0.5, 0], ["Ni", "4i", 0, 0.5, 0.2624], ["As", "1b", 0, 0, 0.5]], "relaxed_in": "r²SCAN", "starting_structure": "a calculated one from the Alexandria database"}, "ground_state": {"method": "r²SCAN", "program": "dft", "energy_above_hull_meV_per_atom": 80, "magnetic_order": "antiferromagnetic"}, "notes_on_the_results": {"notes": ["In the calculated order, spins are parallel out to 5.59 Å, and opposed in all of the Ni1–Ni1 pairs at 6.55 Å and in all of the Ni2–Ni2 pairs at 6.55 Å. That leaves out the Ni atoms with smaller moments. An element's sites are numbered as they come in the structure. The real crystal's pattern can be another.", "It isn't an altermagnet, since a translation takes one spin's atoms to the other's, which makes the two spins' bands the same at every k-point. None of the orders that were searched is one."]}}